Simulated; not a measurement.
{"property": "capture of carriers at a defect's level", "host": "monoclinic HfO₂", "formula": "HfO2", "space_group": "P2_1/c", "defect": "an interstitial Hf", "symbol": "Hf_i", "level": "(+1/0)", "method": "Every value is calculated by DFT, and not measured, in our plane-wave PAW DFT code. Each is under its method's name: the screened hybrid HSE06; DD-r²SCAN, which is r²SCAN with a share of 1/ε∞ = 0.22 of unscreened exact exchange; the middle-range hybrid HISS; or plain r²SCAN, whose gap is too narrow. The cell has 144 sites, on r²SCAN's lattice, with one mean-value k-point and smooth cutoffs centred on 510 eV (HSE06 and HISS) and 540 eV (DD-r²SCAN and r²SCAN). Each charge's start came from a search of many sites, shapes and spins in r²SCAN and HSE06. HSE06 relaxed those starts. To find two states that a downhill path joins, one charge's structure is then given the other charge and relaxed. Each method relaxed both states at those spins, and followed each along the line through the minima, with closed shells kept unpolarised. Lower electronic states were searched for at both minima's structures, and not at the other points. The points take a looser SCF tolerance than the default, which moved a test's energy by under 0.2 meV. Where the carrier leaves its orbital on the defect, the difference of the two curves is extended as a straight line. Levels have Kumagai and Oba's correction (Phys. Rev. B 89, 195205), and count from that method's own band edges. The ions beyond the cell are added, as a second vibration that a point charge displaces, to the relaxation energies, Huang–Rhys factors, light, barriers and cross-sections. Cross-sections follow Alkauskas, Yan and Van de Walle (Phys. Rev. B 90, 075202), on each method's anharmonic curves. All take HSE06's electron–phonon coupling with the bands within 26 meV of the edge, uncorrected for the cell's charge, and a point charge's Sommerfeld factor at HSE06's harmonic mean mass. That analysis is by our own code. There is no spin–orbit coupling, dispersion term, vibrational entropy or narrowing of the gap by vibrations.", "lab_check": {"result": "This kind missed most of the marks that were set before it was compared with measurements. Only its levels passed. The figures are HSE06's, mostly for Si, Ge and GaN, and no gate oxide or silicon nitride was checked.", "levels": "Passed in HSE06 and DD-r²SCAN, and missed in the other two. 55 of 57 were found, and missed by 0.13 eV on average (10% of the gap), and by up to 0.67. DD-r²SCAN's missed by 0.13, HISS's by 0.18 and r²SCAN's by 0.28. Differences within a host missed by 0.14 eV, which is 90% of their mean size, though those over 0.2 eV had the right sign in 93% of pairs. The only three in oxides (Ga₂O₃ and ZnO) were all about 0.4 eV too shallow (34 to 71% of their depth). HSE06's gaps of GaN and AlN are 8% too narrow, and the other hybrids' 5 to 16% too wide. Oxides' gaps may be further off.", "relaxation_energies": "Missed. 20 were too large by 0.17 eV on average (53% of the measured mean), as an offset and not a factor, and the other hybrids' were larger still. In GaN about 0.07 eV of that comes from how the measured ones are defined. Changes within a host were good to 28%, and those over 0.1 eV had the right sign in 96% of pairs. Ten phonon energies were 37% too low, largely as they leave out the ions beyond the cell.", "light": "Missed. All 16 energies were too low, by 0.45 eV on average (17%; DD-r²SCAN's missed by 12% and HISS's by 11%) and by up to 1.3 in ZnO, though changes over 0.2 eV within a host all had the right sign. Ten widths in GaN were within 11% on average, but their order was unreliable.", "cross_sections": "Missed badly. 30 of 44 got a value. The 16 that release under three times their relaxation energy were off by a median factor of 10, and by up to 10⁵. The other 14 were off by a median factor of about 6,000, and by up to 10¹⁰ or more, nearly all too low, as were all 7 at attractive centres.", "barriers": "Missed. The cross-sections' own had a value for only 11, which missed by 0.02 eV on average, or as much as their size. Of the 16 classical barriers on the curves, 8 were under 0.1 eV, and the rest were 0.12 to 2.3 eV. So a high barrier or a small cross-section here doesn't show that the real capture is slow."}, "known_error": "A random sample, of 69 levels of 25 defects, was repeated in HSE06 in a cell about twice as large, at one k-point. In gaps over 2 eV the levels moved by 0.3% of the gap on average, the relaxation energies by 1.5% of their mean and the barriers by 5% of theirs. In narrower gaps those were 1.3%, 7% and 27%, the last mostly in a few cases. Cross-sections typically moved under twofold, but at worst by over 10⁵ (in Ge). By the later, fuller set of those repeats, about one in nine distances between the minima, and one in seven Huang–Rhys factors, moved by 10% or more. Searching 26 crossings in all coordinates changed their barriers by about 20% of their mean, and lowered 5 by over 0.1 eV. In a small cell, VASP's HSE06 repeated 172 sums of the two relaxation energies to 0.3% of their mean in the wider gaps, and to 0.5% in the narrower. In one more it ended in another electronic state, and was 55% higher. A barrier that rests on an extended curve is rough. Searching 47 defects again, with three times the random moves, found a state that was over 0.1 eV lower at 5 of their 154 stable charges (3%), all in oxides.", "definitions": "Q is the mass-weighted distance along the straight line from the higher charge's minimum (x = 0) to the lower's (x = 1). A charge's relaxation energy is its energy at the other's structure above its own minimum. Its phonon energy is from the cell's curvature along Q about that minimum, and its Huang–Rhys factor counts the phonons in its relaxation. A barrier on the curves is the least classical energy at which the two states meet, with the carrier at its band's edge. Tunnelling or a crossing off the line can make a real activation energy far lower, and a repulsive centre's field adds to it. Marcus's is (released − λ)²/4λ, for the mean relaxation energy λ, where the two are within twofold. A capture is inverted if it releases more than the final charge's relaxation energy. Light's energies are vertical ones, between the level and that band's edge. They're given where they lie in the gap and both charges keep the carrier on the defect, and don't show that it glows. A width is at half height, for a Gaussian. It takes one vibration along the line for all those in the cell, and so is narrower than they would give wherever soft and stiff ones both take part. A cross-section is for direct capture by many phonons alone, into one final structure, and is the coefficient over √(3kT/m), with the density-of-states mass. It leaves out capture through excited or hydrogen-like states, other vibrations, Auger capture and light, so a real one can be far larger. The carrier is taken to be in its band, though many oxides trap holes by themselves. A host's atom between the sites, with an empty site beside it, has sometimes just swung aside by about 1 Å, with its bonds whole. A small v is a vacancy.", "notes_with_values_in_HSE06_unless_they_name_another_method": ["In this host HSE06 traps a hole with no defect, about 0.11 eV from its band's edge. So a defect binds one only by as much as its level is deeper than that.", "Some of these results are doubtful; see the notes after them."], "band_gap_eV": {"HSE06": 5.72, "DD-r²SCAN": 6.58, "HISS": 6.58, "r²SCAN": 4.59}, "level_above_valence_band_eV": {"HSE06": 4.66, "DD-r²SCAN": 5.24, "HISS": 5.43, "r²SCAN": 3.82}, "distance_between_the_minima_u½Å": {"HSE06": 3.13, "DD-r²SCAN": 3.05, "HISS": 3.28, "r²SCAN": 2.88}, "longest_move_of_an_atom_Å": {"HSE06": 0.15, "DD-r²SCAN": 0.14, "HISS": 0.15, "r²SCAN": 0.17}, "part_of_each_relaxation_energy_from_ions_beyond_the_cell_eV": 0.28, "states": [{"charge": 1, "net_spin_μB": 1, "structure_in_HSE06": "One Hf lies between the sites, with 6 O at 2.09 to 2.59 Å and 2 Hf at 2.58 to 2.60 Å.", "relaxation_energy_eV": {"HSE06": 0.77, "DD-r²SCAN": 0.8, "HISS": 0.84, "r²SCAN": 0.7}, "phonon_energy_meV": {"HSE06": 20, "DD-r²SCAN": 21, "HISS": 20, "r²SCAN": 21}, "Huang_Rhys_factor": {"HSE06": 28.0, "DD-r²SCAN": 28.0, "HISS": 31.0, "r²SCAN": 24.0}}, {"charge": 0, "net_spin_μB": 0, "structure_in_HSE06": "One Hf lies between the sites, with 6 O at 2.11 to 2.76 Å and 3 Hf at 2.58 to 2.83 Å.", "relaxation_energy_eV": {"HSE06": 0.71, "DD-r²SCAN": 0.74, "HISS": 0.76, "r²SCAN": 0.65}, "phonon_energy_meV": {"HSE06": 20, "DD-r²SCAN": 21, "HISS": 21, "r²SCAN": 21}, "Huang_Rhys_factor": {"HSE06": 24.0, "DD-r²SCAN": 25.0, "HISS": 27.0, "r²SCAN": 21.0}}], "electron_capture": {"reaction": "Hf_i(+1) + e⁻ → Hf_i(0)", "centre": "attractive", "energy_released_eV": {"HSE06": 1.06, "DD-r²SCAN": 1.34, "HISS": 1.14, "r²SCAN": 0.76}, "barrier_on_the_curves_eV": {"HSE06": 0.05, "HISS": 0.06, "r²SCAN": 0.01}, "Marcus's_barrier_eV": {"HSE06": 0.04, "DD-r²SCAN": 0.11, "HISS": 0.04, "r²SCAN": 0.0}, "emitted_light_eV": {"HSE06": 0.36, "DD-r²SCAN": 0.61, "HISS": 0.38, "r²SCAN": 0.12}, "its_width_at_0_K_eV": {"DD-r²SCAN": 0.42}, "absorbed_light_that_frees_the_carrier_eV": {"HSE06": 1.84, "DD-r²SCAN": 2.15, "HISS": 1.98, "r²SCAN": 1.46}, "doubts_on_the_cross_section": "With the coupling at Hf_i(+1) instead, HSE06 gives 1.1e-17 cm². A value over 2.7e-14 cm² passes what s-wave scattering allows at 300 K, so it only shows that the capture is very fast.", "direct_multiphonon_cross_section_at_300_K_cm²": {"HSE06": 5.2e-14, "DD-r²SCAN": 5.9e-15, "HISS": 5e-14}, "its_range_among_the_hybrids_in_decades": 0.9, "in_HSE06": {"coupling_eV_per_u½Å": 0.022, "coupling_taken_at": "Hf_i(0)", "Sommerfeld_factor_at_300_K": 10.0, "coefficient_at_300_K_cm³_per_s": 4.8e-07, "cross_section_cm²": {"150 K": 7.5e-14, "450 K": 4.4e-14}, "its_activation_energy_near_300_K_eV": -0.01}}, "hole_capture": {"reaction": "Hf_i(0) + h⁺ → Hf_i(+1)", "centre": "neutral", "energy_released_eV": {"HSE06": 4.66, "DD-r²SCAN": 5.24, "HISS": 5.43, "r²SCAN": 3.82}, "barrier_rests_on_an_extended_curve_in": "HSE06, DD-r²SCAN, HISS and r²SCAN", "barrier_on_the_curves_eV": {"HSE06": "over 2.5", "DD-r²SCAN": "over 2.5", "HISS": "over 2.5", "r²SCAN": "over 2.5"}, "Marcus's_barrier_eV": {"HSE06": "over 2.5", "DD-r²SCAN": "over 2.5", "HISS": "over 2.5", "r²SCAN": "over 2.5"}, "emitted_light_eV": {"HSE06": 3.88, "DD-r²SCAN": 4.43, "HISS": 4.59, "r²SCAN": 3.13}, "its_width_at_0_K_eV": {"HSE06": 0.43, "DD-r²SCAN": 0.44, "HISS": 0.45, "r²SCAN": 0.42}, "absorbed_light_that_frees_the_carrier_eV": {"HSE06": 5.36, "DD-r²SCAN": 5.97, "HISS": 6.2, "r²SCAN": 4.47}, "doubts_on_the_cross_section": "In HSE06 the capture releases over three times its relaxation energy, where one vibration gives far too little, and other routes usually take over.", "direct_multiphonon_cross_section_at_300_K_cm²": {"HSE06": "under 1e-24", "DD-r²SCAN": "under 1e-24", "HISS": "under 1e-24"}, "in_HSE06": {"coupling_eV_per_u½Å": 0.0021, "coupling_taken_at": "Hf_i(+1)", "Sommerfeld_factor_at_300_K": 1.0}}, "agreement_between_methods": {"the_level_lies": {"in the gap's upper half": "HSE06, DD-r²SCAN, HISS and r²SCAN"}, "the_lower_barrier_on_the_curves_is": {"the electron's": "HSE06, DD-r²SCAN, HISS and r²SCAN"}, "the_electron's_capture_is": {"inverted": "HSE06, DD-r²SCAN, HISS and r²SCAN"}, "the_hole's_capture_is": {"inverted": "HSE06, DD-r²SCAN, HISS and r²SCAN"}, "range_of_λ_among_the_hybrids_as_percent_of_its_mean": 8}, "atoms_in_HSE06": {"orbital_that_takes_the_carrier": "By Löwdin's projections at x = 0.5 and one k-point, which can make like atoms differ, it has 36% on Hf1 (mostly d), 21% on Hf4 (mostly d) and 10% on Hf6 (mostly d), and 3% on the half of the atoms that is furthest from the defect.", "bonds_and_near_distances_that_change_most_Å_from_+1_to_0": ["O6–Hf1 2.586 → 2.762", "Hf4–Hf1 2.913 → 2.832", "Hf8–O7 2.134 → 2.065", "O5–Hf1 2.396 → 2.331", "Hf7–O5 2.288 → 2.224", "Hf4–O8 2.108 → 2.170"], "columns": "atom | place at x = 0, in Å from the defect's middle | move to x = 1, in Å | moments at x = 0 and 1, in μB | Bader charges likewise", "nearest_atoms": ["Hf1 | 0.00 0.00 0.00 | -0.10 -0.06 -0.09 | 0.36 0.00 | 1.66 1.40", "O1 | 0.13 -0.85 1.90 | -0.04 0.00 0.00 | 0.02 0.00 | -1.40 -1.41", "O2 | 0.19 1.00 -1.83 | 0.05 0.05 -0.03 | 0.04 0.00 | -1.40 -1.38", "O3 | -0.45 1.81 1.00 | 0.01 -0.06 -0.03 | 0.01 0.00 | -1.39 -1.39", "O4 | 0.67 -1.84 -0.84 | 0.03 -0.06 -0.03 | 0.02 0.00 | -1.39 -1.40", "O5 | -2.06 -1.21 0.20 | -0.01 -0.06 0.03 | 0.01 0.00 | -1.44 -1.44", "Hf2 | -1.79 0.28 1.84 | -0.01 0.00 -0.01 | 0.02 0.00 | 2.48 2.48", "O6 | 2.28 1.23 -0.01 | 0.06 0.02 -0.01 | 0.01 0.00 | -1.43 -1.43", "Hf3 | 1.99 -0.22 -1.66 | -0.01 0.00 0.02 | 0.03 0.00 | 2.48 2.46", "Hf4 | -1.21 2.47 -0.97 | -0.02 -0.07 0.01 | 0.21 0.00 | 2.61 2.46", "Hf5 | 1.40 -2.46 1.17 | -0.02 0.05 -0.03 | 0.03 0.00 | 2.74 2.71", "O7 | -2.83 1.32 0.08 | -0.11 0.02 0.06 | 0.05 0.00 | -1.42 -1.42", "Hf6 | -3.29 -0.15 -1.41 | 0.08 0.03 0.04 | 0.06 0.00 | 2.75 2.64", "Hf7 | -3.78 -2.36 1.18 | 0.01 0.01 -0.01 | 0.00 0.00 | 2.77 2.76", "Hf8 | -3.80 2.85 1.20 | 0.00 0.02 0.02 | 0.01 0.00 | 2.77 2.76", "O8 | -1.80 3.88 -2.42 | -0.01 0.00 -0.01 | 0.01 0.00 | -1.40 -1.41"]}, "curves_in_HSE06": {"columns": "x | Q in u½Å | the cell's energy in eV above its own minimum, of Hf_i(+1) | of Hf_i(0). Brackets mark a point that the curve leaves out, as one charge's electrons are changing their state there or before it, and a dash one that wasn't obtained.", "points": ["-2.44 | -7.64 | 2.565 | –", "-1.79 | -5.58 | 1.398 | (2.488)", "-1.15 | -3.61 | 0.592 | (1.665)", "-0.54 | -1.70 | 0.134 | 0.937", "0.00 | 0.00 | 0.000 | 0.422", "0.25 | 0.78 | 0.030 | 0.244", "0.50 | 1.56 | 0.119 | 0.111", "0.75 | 2.34 | 0.271 | 0.028", "1.00 | 3.13 | 0.487 | 0.000", "1.55 | 4.85 | 1.193 | 0.153", "2.09 | 6.53 | (1.955) | 0.616", "2.62 | 8.18 | – | 1.416", "3.15 | 9.85 | – | 2.617"]}, "host_crystal": {"primitive_cell_Å": ["5.1136 0.0000 -0.0068", "0.0000 5.1816 0.0000", "-0.8647 0.0000 5.2237"], "supercell_matrix": [[-1, 2, -1], [1, 2, 1], [2, -1, -1]], "nearest_image_Å": 12.4, "means_over_directions_in_r²SCAN": {"optical_permittivity": 4.55, "static_permittivity": 17.6, "mean_longitudinal_optical_phonon_meV": 83}, "masses_of_one_band_and_valley_in_HSE06": {"electron": {"density_of_states": 1.6, "harmonic_mean": 1.3}, "hole": {"density_of_states": 3.1, "harmonic_mean": 2.7}}}, "notes_on_the_results": {"notes_with_values_in_HSE06_unless_they_name_another_method": ["This Hf_i(+1) lies 0.14 eV above the lowest that was found at that charge, and so is metastable. The level between the two charges' lowest states is at 4.80 eV from the valence band's edge.", "In r²SCAN an atom ended over 0.25 Å from its start, so the values are for another structure than HSE06's."]}, "run_times": ["HSE06 relaxation and search for lower electronic states in our DFT code, 4 runs (145 atoms): 39 to 57 s each on one H200.", "HSE06 in our DFT code: both charges' relaxations, the points of both curves, and the searches for lower electronic states (145 atoms): 277 s on one H200.", "HSE06 relaxation of the perfect supercell, and band edges in the primitive cell, in our DFT code (144 atoms): 19 s on one H200.", "HSE06 electron–phonon couplings with the band edges in our DFT code (145 atoms): 180 s on one H200.", "DD-r²SCAN in our DFT code: both charges' relaxations, the points of both curves, and the searches for lower electronic states (145 atoms): 346 s on one H200.", "DD-r²SCAN relaxation of the perfect supercell, and band edges in the primitive cell, in our DFT code (144 atoms): 17 s on one H200.", "HISS in our DFT code: both charges' relaxations, the points of both curves, and the searches for lower electronic states (145 atoms): 337 s on one H200.", "HISS relaxation of the perfect supercell, and band edges in the primitive cell, in our DFT code (144 atoms): 49 s on one H200.", "r²SCAN in our DFT code: both charges' relaxations, the points of both curves, and the searches for lower electronic states (145 atoms): 1,697 s on 32 vCPUs (AMD EPYC).", "r²SCAN relaxation of the perfect supercell, and band edges in the primitive cell, in our DFT code (144 atoms): 20 s on 32 vCPUs (AMD EPYC)."]}